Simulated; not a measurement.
{"formula": "Al2Te5", "space_group": "I4/m", "property": "band gap", "method": {"name": "HSE06, without phonons or spin–orbit coupling, but for the values that name the coupling", "program": "dft", "known_error": "In our tests on 150 semiconductors to which it gave 1 to 4 eV, HSE06 missed the measured gap by 0.3 eV on average, and was up to about 1 eV too narrow in ionic ones."}, "notes": ["HSE06's band edges were sought on its k-mesh, at points where the ground state's bands lie at or near their edges, and where its own levels pointed to a narrower gap. So a place that symmetry doesn't fix is usually taken from those bands, and is only rough.", "The change that spin–orbit coupling makes to the gap is from HSE06 made self-consistent with it.", "In our tests on 16 gaps under 4 eV, HSE06 with the coupling was 0.2 eV narrower than measured on average, and it can be 1 eV narrower in an ionic crystal.", "Coordinates of k are in the reciprocal axes of the conventional cell."], "structure": {"cell": {"a": 8.051, "c": 6.874}, "sites": [["Al", "4d", 0, 0.5, 0.25], ["Te", "2a", 0, 0, 0], ["Te", "8h", 0.1827, 0.3299, 0]], "relaxed_in": "r²SCAN+rVV10", "starting_structure": "a calculated one from the Alexandria database"}, "values": {"band_gap_eV": 1.79, "gap_type": "indirect", "valence_top_at": "near k = (0.29, 0.14, 0.18)", "conduction_bottom_at": "zone-boundary point k = (1, 0, 0)", "least_direct_gap_eV": 2.01, "least_direct_gap_at": "zone-boundary point k = (1, 0, 0)", "band_gap_with_spin_orbit_eV": 1.58, "least_direct_gap_with_spin_orbit_eV": 1.86}, "ground_state": {"method": "r²SCAN+rVV10", "program": "dft", "energy_above_hull_meV_per_atom": 0, "band_gap_eV": 1.47, "band_gap_with_spin_orbit_eV": 1.29, "magnetic_order": "none"}, "run_times": {"this_property": ["HSE06 single point with band energies, 2 runs (7 atoms, bands at 3 k-points): 14 s (3×3×3 k-mesh) and 21 s (4×4×4 k-mesh) on 16 vCPUs (AMD EPYC).", "HSE06+SOC single point with band energies (7 atoms, 3×3×3 k-mesh, bands at 3 k-points): 67 s on 16 vCPUs (AMD EPYC).", "Together these used 27 vCPU-minutes."]}}